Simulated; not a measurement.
{"formula": "CsPuAu2Sb2", "space_group": "P-3m1", "property": "electric field gradients and quadrupole couplings", "method": {"name": "r²SCAN+rVV10", "program": "dft", "known_error": "These runs use the DFT code's usual PAW data, as the ground state did."}, "notes": ["The gradients are for atoms at rest. Vzz is the tensor's principal value of largest size. A coupling is the size of eQVzz/h, for the isotope's tabulated quadrupole moment Q (Stone, IAEA, INDC(NDS)-0833, 2021).", "Spin–orbit coupling is left out, which can move the gradients at and beside Pu, Au and Sb. In our tests it moved some heavy elements' by next to nothing, and Bi's in Bi₂Se₃ by over half.", "The gradients are those of the magnetic state, whose order, uneven filling of the orbitals or slight distortion can give a site a gradient or an asymmetry that the structure's symmetry forbids. Where it makes a site's atoms differ, the largest is given. An NQR line leaves out the hyperfine field of that order, which would split it.", "The remaining notes are on the crystal's structure and ground state.", "A partly filled 5f shell has several states in r²SCAN, and a calculation can end in one that is up to 0.1 eV per atom above the lowest, with another gap and another ranking of the magnetic orders. In our tests, r²SCAN's volumes for metals with moments on plutonium ran from 6% too small to 10% too large.", "The ground state's moments on plutonium are the spins alone, without the orbital moments that spin–orbit coupling brings. The real moments on plutonium, and their order, may be quite different, and in many such metals they vanish.", "DFT can miss strong correlation in the 5f bands of plutonium, so the real states at the Fermi level may be quite different.", "r²SCAN+rVV10 can give a metal moments that are too large, or that the real one lacks, and can choose the wrong order."], "caution": "Some of these results are doubtful; see the notes after them.", "structure": {"cell": {"a": 4.651, "c": 9.79}, "sites": [["Cs", "1a", 0, 0, 0], ["Pu", "1b", 0, 0, 0.5], ["Au", "2d", "1/3", "2/3", 0.3237], ["Sb", "2d", "1/3", "2/3", 0.714]], "relaxed_in": "r²SCAN+rVV10", "starting_structure": "a calculated one from the Alexandria database"}, "values": {"sites": {"Cs": {"Vzz_1e21_V_per_m2": -6.96, "asymmetry": 0.03, "isotope": "133Cs", "quadrupole_coupling_size_MHz": 0.577, "highest_NQR_line_MHz": 0.124}, "Pu": {"Vzz_1e21_V_per_m2": null}, "Au": {"Vzz_1e21_V_per_m2": 37.0, "asymmetry": 0.02, "Vzz_axis": "along c", "isotope": "197Au", "quadrupole_coupling_size_MHz": 489, "highest_NQR_line_MHz": 245}, "Sb": {"Vzz_1e21_V_per_m2": -25.0, "asymmetry": 0.05, "isotope": "121Sb", "quadrupole_coupling_size_MHz": 328, "highest_NQR_line_MHz": 98.3}}}, "ground_state": {"method": "r²SCAN+rVV10", "program": "dft", "energy_above_hull_meV_per_atom": 0, "magnetic_order": "antiferromagnetic"}, "notes_on_the_results": {"notes": ["In 10²¹ V/m², Vzz comes out as +22.7 (asymmetry 0.75) at Pu. That isn't given as a value, since the f shell may be partly filled, and this calculation can't be relied on for which of its orbitals are filled.", "The gradient at Au is less sure than the known error says. Those of linear gold(I) were 11 to 38% too small, and those of square-planar gold(III) up to 1.9 mm/s off, most of all where the measured one is near zero.", "At Cs and Sb, a coarser mesh of k-points may change the gradient by up to a quarter, or by 0.04 × 10²¹ V/m² where it is small.", "The remaining notes are on the crystal's structure and ground state.", "The ground state's bands, in r²SCAN+rVV10, touch or overlap only slightly, and that functional can close a real gap."]}, "run_times": {"this_property": ["r²SCAN+rVV10 single point with electric field gradients, 3 runs (12 atoms, 512 k-points, spin-polarised): 5.7 to 6.0 min each on 16 vCPUs (Intel Xeon), summing to 17 min.", "r²SCAN+rVV10 search for the lowest filling of the orbitals with electric field gradients (12 atoms, 512 k-points, spin-polarised): 11 min on 16 vCPUs (Intel Xeon).", "r²SCAN+rVV10 single point with electric field gradients on a coarser k-mesh as a check, 3 runs (12 atoms, 240 k-points, spin-polarised): 3.3 to 4.0 min each on 16 vCPUs (Intel Xeon), summing to 11 min.", "r²SCAN+rVV10 search for the lowest filling of the orbitals with electric field gradients on a coarser k-mesh as a check (12 atoms, 240 k-points, spin-polarised): 9.0 min on 16 vCPUs (Intel Xeon).", "Together these used 13 vCPU-hours."]}}